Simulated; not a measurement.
{"formula": "Ba2Zn2Bi2O", "space_group": "P6_3/mmc", "property": "electronic permittivity and Born charges", "method": {"name": "HSE06 perturbation theory, with the ions held, on the structure from r²SCAN+rVV10", "program": "dft", "known_error": "In our tests of HSE06 on 19 crystals without moments, the electronic permittivity was typically 2% from the measured one, and at worst 35% too low."}, "notes": ["The structure's stability wasn't tested in HSE06.", "The remaining notes are on the crystal's structure and ground state.", "Without spin–orbit coupling, the gap in r²SCAN+rVV10 of a compound of Pb, Bi or Po can be far wider than the real one, as it is in PbTe and Bi₂Te₃."], "caution": "Some of these results are doubtful; see the notes after them.", "values": {"electronic_permittivity": null, "refractive_index": null, "principal_refractive_indices": null, "birefringence": null, "reflectance_below_the_gap": null, "electronic_polarisability_Å3_per_formula_unit": null, "electronic_permittivity_tensor": null, "born_charges_e": null}, "structure": {"cell": {"a": 4.666, "c": 20.284}, "sites": [["Ba", "2a", 0, 0, 0], ["Ba", "2b", 0, 0, 0.25], ["Zn", "4f", "1/3", "2/3", 0.1515], ["Bi", "4f", "1/3", "2/3", 0.6126], ["O", "2c", "1/3", "2/3", 0.25]], "relaxed_in": "r²SCAN+rVV10", "starting_structure": "a guess, made by putting other elements into another crystal's structure, and relaxing or resizing it with learned potentials"}, "ground_state": {"method": "r²SCAN+rVV10", "program": "dft", "energy_above_hull_meV_per_atom": 0, "magnetic_order": "none"}, "notes_on_the_results": {"notes": ["The numbers that follow are only as calculated, and are too unsure to count as results. The response to a field didn't converge with the k-points of our usual mesh, and no finer one was run.", "Electronic permittivity ε∞, with the ions held: 13.64 in the plane of a and b and 8.19 along c, with a mean of 11.83. Well below the gap and above the vibrations, the mean gives a refractive index of 3.439, and the birefringence is 0.831, with the lower index for a field along c.", "Born charges in e, as means over directions: Ba1 +2.32 (principal values +2.14, +2.14 and +2.68), Ba2 +2.98, Zn +2.35 (principal values +1.74, +2.66 and +2.66), Bi −3.15 (principal values −3.86, −3.86 and −1.74), O −3.70 (principal values −5.56, −2.77 and −2.77).", "Where the gap without exact exchange is narrow or closed, as it is here, HSE06's electronic permittivity can be far off.", "Spin–orbit coupling closes the gap in r²SCAN+rVV10, so these values, which leave it out, may be far off."]}, "run_times": {"this_property": ["HSE06 single point (14 atoms, 50 k-points): 23 s on 16 vCPUs (AMD EPYC).", "HSE06 DFPT permittivity and Born charges with their ground state (14 atoms, 50 k-points): 15 min on 32 vCPUs (AMD EPYC).", "Together these used 7.9 vCPU-hours."]}}